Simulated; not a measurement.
{"formula": "ThTe2Br2", "space_group": "C2/m", "property": "Bader charges", "method": {"name": "r²SCAN+rVV10, with Bader's analysis of the density", "program": "our DFT code", "known_error": "In our tests on over 100 crystals, our DFT code's and VASP's mean charges of an element differed by 0.01 e in the median, and by about 0.3 e at most, in perchlorates, where our DFT code's match a calculation with all the electrons."}, "notes": ["A Bader charge is not an oxidation state: in a salt it's usually smaller, and in an alloy it also counts how the atoms share the space.", "Our own script averages the atoms' charges, and gives any maximum of the density on a bond between two like atoms of a non-metal or metalloid to those atoms.", "The values leave out spin–orbit coupling."], "caution": "The crystal's structure or ground state is in some doubt; see the notes after the results.", "structure": {"cell": {"a": 7.335, "b": 13.979, "c": 7.393, "beta": 111.51}, "sites": [["Th", "4g", 0, 0.148, 0], ["Te", "4i", 0.1388, 0, 0.3594], ["Te", "4i", 0.3589, 0, 0.1268], ["Br", "8j", 0.2171, 0.215, 0.7495]], "relaxed_in": "r²SCAN+rVV10", "starting_structure": "a calculated one, made by putting other elements into a structure from the Materials Project or the Crystallography Open Database and relaxing it with the learned potential PET-OMat"}, "values": {"mean_charges_e": {"Th": 2.19, "Te": -0.45, "Br": -0.65}, "mean_basin_volumes_Å3": {"Th": 21.8, "Te": 40.5, "Br": 36.1}}, "ground_state": {"method": "r²SCAN+rVV10", "program": "our DFT code", "energy_above_hull_meV_per_atom": 14, "magnetic_order": "none"}, "notes_on_the_results": {"notes": ["The remaining notes are on the crystal's structure and ground state.", "In r²SCAN+rVV10, a gap as narrow as this crystal's is often half the real one, or less."]}, "run_times": {"this_property": ["Our DFT code, r²SCAN+rVV10 single point with Bader charges (10 atoms, 5×5×5 k-mesh): 9 s on 16 vCPUs (AMD EPYC)."]}}